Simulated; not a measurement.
{"formula": "W2MoTe2S4", "space_group": "P-6m2", "property": "effective masses", "method": {"name": "r²SCAN+rVV10 without spin–orbit coupling or phonons, as the bare bands' conductivity masses, averaged over each edge's carriers at 300 K", "program": "The DFT code and BoltzTraP2 26.3.1", "known_error": "Our tests don't cover masses that fail their checks, or that are from a gap under 0.1 eV."}, "notes": ["Carrier masses, by BoltzTraP2 on the DFT code's bands in r²SCAN+rVV10 without spin–orbit coupling, whose gap is 0.06 eV. They are averaged over the carriers in all of a band edge's valleys at 300 K, with one relaxation time. The figures in these notes are only a guide, and aren't given as values.", "Values are capped at 50 mₑ. A heavier mass is only rough, and the interpolation's noise can make it far too light."], "caution": "Some of these results are doubtful; see the notes after them.", "structure": {"cell": {"a": 3.275, "c": 20.287}, "sites": [["W", "2g", 0, 0, 0.3333], ["Mo", "1c", "1/3", "2/3", 0], ["Te", "2g", 0, 0, 0.0938], ["S", "2h", "1/3", "2/3", 0.2579], ["S", "2h", "1/3", "2/3", 0.4086]], "relaxed_in": "r²SCAN+rVV10", "starting_structure": "a calculated one from the Alexandria database"}, "values": {"electron_mass_mₑ": null, "hole_mass_mₑ": null}, "ground_state": {"method": "r²SCAN+rVV10", "program": "dft", "energy_above_hull_meV_per_atom": 87, "magnetic_order": "none"}, "notes_on_the_results": {"notes": ["Electrons, whose edge lies at K: 0.28 mₑ in the ab plane and 18000 along c, with a harmonic mean of 0.43. Their density-of-states mass, with all bands and valleys, is 1.71 mₑ. Two bands meet at the edge, to within 5 meV.", "Holes, whose edge lies at L: 0.41 mₑ in the ab plane and over 100000 along c, with a harmonic mean of 0.61. Their density-of-states mass, with all bands and valleys, is 2.79 mₑ. At the edge's own wavevector, the next band lies 1.43 eV lower. Among the states within 0.1 eV of the edge, that vertical distance falls to about 1.40 eV.", "With a gap under 0.1 eV the masses are unsure, since a slight error in the levels could close it, or change a light mass greatly.", "The remaining notes are on the crystal's structure and ground state.", "In r²SCAN+rVV10, a gap as narrow as this crystal's is often half the real one, or less.", "Spin–orbit coupling takes the ground state's density of states at the Fermi level from 0.00 to 0.03 per eV per atom."]}, "run_times": {"this_property": ["r²SCAN+rVV10 single point with band energies, 2 runs (9 atoms, 288 k-points): 17 s (bands at 2 k-points) and 33 s (bands at 42 k-points) on 4 vCPUs (Intel Xeon).", "r²SCAN+rVV10 single point with band energies, 5 runs (9 atoms, 288 k-points): from 7 s (bands at 121 k-points) to 22 s (bands at 236 k-points) on 16 vCPUs, summing to 70 s.", "BoltzTraP2, band interpolation and Boltzmann transport (9 atoms, 3 bands, 542 irreducible k-points): 21 s on 4 vCPUs (AMD EPYC).", "Together these used 23 vCPU-minutes."]}}